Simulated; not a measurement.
{"series": "On the (111) face of a bixbyite oxide, a metal atom takes 1 dmae", "what_changes": "the compound", "about": "These values are gathered from the members' own records, and the series may have further members that aren't given here. A pair of members is compared in the methods that have both. The methods disagree on it if two put it in opposite orders, each by more than any stated margin, and it's otherwise too close to tell if one is within that margin. Signs are counted likewise. A percentage is null where the mean size is within the margin. Agreement between methods doesn't show that they're right.", "quantities": [{"quantity": "the energy to take up the last ligand from its acid, in eV", "methods_and_checks": ["A model of a step in thermal atomic layer etching. Materials and reagents are varied systematically, so this pair needn't be a known or workable etch. Each value is the energy of its equation's right side less the left, so a large positive one is a very unfavourable step. What isn't in square brackets is a gas. Each gas is the one written molecule, though some would condense or form dimers, as those of Al and Ga do strongly. Plane-wave PAW DFT, with no zero-point terms. Learned potentials proposed the structures, r²SCAN+rVV10 converged them, and any other method is a single point on those. RPBE has no dispersion term, so can put a state that dispersion binds, as it does a large adsorbed molecule, far too high. This sort missed our check against whether acetylacetone etches oxide powders continuously, a little or not at all, which tests only an order. Over 9 cases, the energy of an atom's whole removal from one flat face in r²SCAN+rVV10 put 7 of 20 like pairs (35%) in the measured order, where the mark was 75% and chance gives 50%. So these energies alone don't tell which oxides an acid etches. No other acid was tested. Split afterwards, 4 of 6 pairs of one valence were right, but only 3 of the other 14. The likely reason is that these energies lack the entropy of the gas that is used up, and so favour a metal that takes more ligands. With two or more ligands on the atom, one search alone can miss a far lower form. "], "members": [{"member": "In₂O₃", "note": "[surface] + Hdmae → [In with 1 dmae, 1 H]. dmae is 2-dimethylaminoethoxide.", "r²SCAN+rVV10": -2.48, "HSE06-D3(BJ)": -2.34, "rev-vdW-DF2": -2.05, "RPBE": -0.73, "ωB97M-V": -2.56}, {"member": "Y₂O₃", "note": "[surface] + Hdmae → [Y with 1 dmae, 1 H]. With 1 dmae, 1 of the surface's own O has changed site. That state's energy includes this, on which the methods can differ much. dmae is 2-dimethylaminoethoxide.", "r²SCAN+rVV10": -3.03, "HSE06-D3(BJ)": -3.0, "rev-vdW-DF2": -2.74, "RPBE": -1.54, "ωB97M-V": -3.19}], "agreement": {"margin": 0.03, "all methods but RPBE": {"on_each_member's_sign": {"agree": 2, "disagree": 0}, "on_each_pair's_order": {"agree": 1, "disagree": 0}}, "all methods": {"on_each_member's_sign": {"agree": 2, "disagree": 0}, "on_each_pair's_order": {"agree": 1, "disagree": 0}}, "HSE06-D3(BJ) against r²SCAN+rVV10": {"on_each_member's_sign": {"agree": 2, "disagree": 0}, "on_each_pair's_order": {"agree": 1, "disagree": 0}, "mean_difference": 0.085, "mean_absolute_difference_as_percent_of_the_mean_size": 3.1, "mean_absolute_difference_in_changes_between_members_as_percent_of_their_mean_size": 20.0}, "rev-vdW-DF2 against r²SCAN+rVV10": {"on_each_member's_sign": {"agree": 2, "disagree": 0}, "on_each_pair's_order": {"agree": 1, "disagree": 0}, "mean_difference": 0.36, "mean_absolute_difference_as_percent_of_the_mean_size": 13.1, "mean_absolute_difference_in_changes_between_members_as_percent_of_their_mean_size": 25.5}, "ωB97M-V against r²SCAN+rVV10": {"on_each_member's_sign": {"agree": 2, "disagree": 0}, "on_each_pair's_order": {"agree": 1, "disagree": 0}, "mean_difference": -0.12, "mean_absolute_difference_as_percent_of_the_mean_size": 4.4, "mean_absolute_difference_in_changes_between_members_as_percent_of_their_mean_size": 14.5}, "RPBE against r²SCAN+rVV10": {"on_each_member's_sign": {"agree": 2, "disagree": 0}, "on_each_pair's_order": {"agree": 1, "disagree": 0}, "mean_difference": 1.62, "mean_absolute_difference_as_percent_of_the_mean_size": 58.8, "mean_absolute_difference_in_changes_between_members_as_percent_of_their_mean_size": 47.3}}}]}